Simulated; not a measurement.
{"formula": "Ag3Zn2", "space_group": "C2/c", "property": "plasma frequency and Fermi velocity", "method": {"name": "r²SCAN", "program": "The DFT code and BoltzTraP2 26.3.1", "known_error": "In our tests on 28 metals, its plasma frequencies missed the measured ones by 13% in the median and were mostly too high, most of all in the magnets Fe and FeSn, at 1.7 and 2.6 times the measured."}, "notes": ["BoltzTraP2 interpolated the bands from 7866 irreducible k-points. The sums over the Fermi surface are at 300 K, without spin–orbit coupling. The plasma frequency is Drude's, unscreened. All electrons are taken to have one mean free path λ, which isn't calculated. Correlations that make electrons heavier are left out."], "values": {"plasma_frequency_eV": 7.91, "rms_fermi_velocity_1e5_m_per_s": 12.3, "resistivity_times_mean_free_path_1e-16_ohm_m2": 10.1, "lowest_plasma_frequency_eV": 7.21, "highest_plasma_frequency_eV": 8.28, "resistivity_times_mean_free_path_along_best_axis_1e-16_ohm_m2": 9.41, "resistivity_times_mean_free_path_along_worst_axis_1e-16_ohm_m2": 11.5}, "structure": {"cell": {"a": 9.724, "b": 4.711, "c": 7.398, "beta": 110.11}, "sites": [["Ag", "4e", 0, 0.2036, 0.25], ["Ag", "8f", 0.189, 0.1892, 0.6467], ["Zn", "8f", 0.1055, 0.3105, 0.9541]], "relaxed_in": "r²SCAN", "starting_structure": "a calculated one from the Alexandria database"}, "ground_state": {"method": "r²SCAN", "program": "dft", "energy_above_hull_meV_per_atom": 17, "magnetic_order": "none"}, "notes_on_the_results": {"notes": ["The plasma frequency is 8.28 eV along b, 8.20 at 4° from [10−1] and 7.21 at 20° from [101], with a root mean square of 7.91. On their own k-mesh, these sums have 0.25 states per eV and atom at the Fermi level.", "The resistivity times λ is 9.41 × 10⁻¹⁶ Ω m² along b, 9.59 at 9° from [10−1] and 11.5 at 20° from the normal to the ab plane, with a harmonic mean of 10.1."]}, "run_times": {"this_property": ["r²SCAN single point with band energies, 21 runs (10 atoms, 288 k-points): from 14 s (bands at 320 k-points) to 59 s (bands at 874 k-points) on 16 vCPUs, summing to 10 min.", "BoltzTraP2, band interpolation and Boltzmann transport, 4 runs (10 atoms, 7 bands): from 14 s (396 irreducible k-points) to 68 s (2,806 irreducible k-points) on 4 vCPUs (AMD EPYC), summing to 1.9 min.", "BoltzTraP2, band interpolation and Boltzmann transport (10 atoms, 7 bands, 7,866 irreducible k-points): 5.7 min on 32 vCPUs (AMD EPYC).", "Together these used 5.9 vCPU-hours."]}}